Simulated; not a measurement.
{"subject": "A step of wet etching: the Si–N bond of SiF₃–N(SiH₃)₂, attacked in water by HF₂⁻, with no further water molecules", "context": "The cluster is a free molecule that stands for one site of silicon nitride, with no lattice to hold it. The etchant is met in buffered and dilute HF. Clusters and etchants are crossed systematically, so this needn't be a workable etch, and one step's rate isn't a film's etch rate.", "cluster_smiles": "F[Si:1](F)(F)[N:2]([SiH3])[SiH3]", "etchant_smiles": "[F-:3].F", "numbered_atoms": "1 is the centre, 2 leaves it, and 3 or an atom like it attacks. Protons on N, O, S and halogens are free to move, so the names are of the starting forms.", "total_charge": -1, "method": {"search": "A learned potential (OrbMol-v2), with a correction for the solvent that we fitted to DFT, searched at random for the complexes, intermediates and saddles, with protons passing directly or by way of the other molecules. It kept only paths on which the named etchant breaks the named bond, though a water may bind the centre too, and which leave the cluster's other bonds whole. So an attack by another of the molecules, on another bond or on a capping group may be faster. Most of that search ran on a quicker network that we taught to copy the potential, which then refined the lowest. All structures are closed shells, so no path by way of radicals, or of the solid's own electrons and holes, was searched.", "structures_and_vibrations": "B3LYP-D4 in PySCF, in a C-PCM continuum of water with SMD's radii (but at least 2 Å for metals), then converged the lowest candidates, followed each saddle downhill to both its ends by relaxations in short steps, and gave the vibrations, by differences of its forces. Its basis is def2-SVP on H to F, and def2-TZVP on heavier atoms without the main groups' f functions, with diffuse functions on N, chalcogens and halogens. Every structure, vibration and energy here is from DFT or beyond. ", "energies": "Final energies are single points by PySCF, in the def2-TZVPD basis with density fitting, in SMD's continuum of water at 25 °C, with SMD18's radii for Br and I and at least 2 Å for each metal. Elements past Kr have def2's scalar-relativistic core potentials, and there is no other relativity, no spin–orbit coupling and no counterpoise correction. The second continuum is C-PCM, with 1.2 times the van der Waals radii (1.32 Å for H, and at least 2.4 Å for metals) and no surface tensions. The values in a vacuum are on the same structures. There most ions with two or more negative charges don't bind their last electrons, which only the basis holds in. CCSD(T) is a composite estimate of its basis limit in a vacuum, with ωB97M-V's solvation energy added: Hartree–Fock in quadruple zeta, MP2's correlation extrapolated from triple and quadruple zeta (both by PySCF), and Psi4's DLPNO-CCSD(T) less its local MP2 in triple zeta, with its normal cut-offs, but for a tight one on pairs and looser ones on triples. The bases are jun-cc-pV(n+d)Z for H, B to F and Al to Cl, cc-pwCVnZ for the d block, and aug-cc-pwCVnZ less its highest diffuse shell for the heavier p block, with core potentials from Cu on. The d block's outer cores and the heavier p block's d shells are correlated, and other cores are frozen. On 14 small reactions of ours, the local approximation was 0.014 eV (0.6% of their mean size) from canonical CCSD(T) on average, and at most 0.04 eV (3%), and bound every complex a little too weakly.", "charges_and_bond_orders": "Charges, Wiberg's bond orders (both in intrinsic atomic orbitals) and frontier levels are ωB97M-V's in SMD. Atoms are numbered by their lines in that point's own structure, and angles are in degrees.", "free_energies": "A free energy adds to each method's energy the zero-point and thermal terms of a rigid rotor and harmonic oscillator, with Grimme's free-rotor entropy for soft modes, at 1 mol/L. Each state is the lowest arrangement that was found for it, with no symmetry number or entropy of conformers, so values are for one bond. Changes of conformer and of hydrogen bonds, the moves of protons away from an intermediate's centre or within the reactants' and products' complexes, and a metal's uptake of water are all taken to be fast.", "barriers_and_rates": "The barrier is the largest rise in free energy along the path, from the separate reactants, their complex, or any intermediate that is reached before that rise's top. B3LYP-D4, with estimated thermal terms, judges which minima off the path are so reached. But where such a minimum seemed deep enough to raise the barrier, and its way in lay within about 30 kJ/mol of that top, ωB97M-V at 25 °C settles it for all methods. Every method's barrier is along the path that is lowest by ωB97M-V, which needn't be its own lowest. Rates are Eyring's, with no tunnelling or recrossing. The continuum is that of pure water at 25 °C at every temperature, which is a rough stand-in for a hot or concentrated bath, and its own entropy is counted in the energy. Bringing molecules together costs a gas's entropy here, so a barrier from the separate reactants probably grows too fast with temperature, by roughly 15 kJ/mol in 100 K, and these rates give no reliable activation energy."}, "known_errors": "These calculations missed their check against measurements, in every method. On 31 measured rates of molecules in water, ωB97M-V's barriers are 13 kJ/mol (17%) off on average, which is over a hundredfold in rate. It orders 49 of 53 clearly different pairs of molecules' rates rightly, but its differences are about as far off as the measured ones are large. Against 19 etch rates of Si, Ge and their compounds, each taken as one site's barrier, it's 27 kJ/mol (30%) off, and orders only 16 of 21 clear pairs rightly, so it doesn't predict selectivities. Its 22 activation energies are 30 kJ/mol (51%) too low on average. No molecule tested an oxidation, fluoride's attack on Si, or any bond of Si or Ge but Si–O, and nothing tested HfO₂, ZrO₂, a low-k film or any III–V compound but AlN. For Si–N bonds, ωB97M-V's barriers are 38 kJ/mol (40%) too low on average against six etch rates of silicon nitride, and they wrongly make it faster than silica in dilute HF. The continuum alone hydrates a small ion too weakly, so with few waters the separate reactants lie too high, by tens of kJ/mol where there are none, and the levels above them are too low. The barrier can still be much higher, with so little water to carry a proton or hydrate the group that leaves. In our own tests, three new searches in place of the one, with an earlier and less thorough way of following them up, moved 102 barriers by 4 kJ/mol (6%) on average, 13 of them by over 10, and by at most 26. Converging and vibrating the structures again in a triple-zeta basis on every atom moved 21 smaller cases' barriers by 1.2 kJ/mol (1.4%) on average, and by at most 4. The forces leave out the grid's response. Adding it, on a finer grid, moved 34 structures' free energies by 0.3 kJ/mol on average (0.4% of a typical barrier), and by at most 3.", "separate_reactants": {"about": "The zero of every level is the cluster alone at 1 mol/L, and the etchant together with its waters at 1 mol/L, each in the continuum.", "cluster": {"centre": "Si2", "centre's_charge": 2.08, "centre's_neighbours": [{"atoms": "Si2–N5", "group": "N(Si)(Si), which leaves", "length_ang": 1.675, "bond_order": 0.83, "charge": -1.36, "hydrogen_bonds_accepted": 0}, {"atoms": "Si2–F1", "group": "F", "length_ang": 1.591, "bond_order": 0.66, "charge": -0.56, "hydrogen_bonds_accepted": 0, "angle_from_the_leaving_atom": 114}, {"atoms": "Si2–F3", "group": "F", "length_ang": 1.592, "bond_order": 0.65, "charge": -0.56, "hydrogen_bonds_accepted": 0, "angle_from_the_leaving_atom": 110}, {"atoms": "Si2–F4", "group": "F", "length_ang": 1.592, "bond_order": 0.66, "charge": -0.56, "hydrogen_bonds_accepted": 0, "angle_from_the_leaving_atom": 114}], "highest_filled_eV": -10.519, "lowest_empty_eV": 0.73}, "etchant_with_its_waters": {"molecules": "HF₂⁻", "highest_filled_eV": -11.583}}, "mechanism": "associative: the centre takes a new group, and the bond breaks afterwards", "lowest_path_found": [{"point": "the reactants' complex", "molecules": "Si₃H₆NF₃ + HF₂⁻", "free_energy_at_25_C_kJ_per_mol": {"ωB97M-V": 26.4, "PBE0-D3(BJ)": 28.2, "r²SCAN-D4": 23.9, "LC-ωPBE-D3(BJ)": 29.1, "CCSD(T)": 28.0, "ωB97M-V in C-PCM": 28.7}, "energy_without_thermal_terms_by_ωB97M-V_kJ_per_mol": -7.5, "centre": "Si2", "centre's_charge": 2.06, "centre's_neighbours": [{"atoms": "Si2–N5", "group": "N(Si)(Si), which leaves", "length_ang": 1.68, "bond_order": 0.82, "charge": -1.36, "hydrogen_bonds_accepted": 0}, {"atoms": "Si2–F1", "group": "F", "length_ang": 1.59, "bond_order": 0.66, "charge": -0.56, "hydrogen_bonds_accepted": 0, "angle_from_the_leaving_atom": 113}, {"atoms": "Si2–F3", "group": "F", "length_ang": 1.59, "bond_order": 0.66, "charge": -0.56, "hydrogen_bonds_accepted": 0, "angle_from_the_leaving_atom": 113}, {"atoms": "Si2–F4", "group": "F", "length_ang": 1.59, "bond_order": 0.65, "charge": -0.56, "hydrogen_bonds_accepted": 0, "angle_from_the_leaving_atom": 109}]}, {"point": "held point 1", "what": "No lower saddle was found for this part, in which Si2–F8 forms. In its place this is the structure relaxed with Si2–F8 held apart, from which DFT falls to the bonded side when it's let go.", "force_left_on_that_bond_eV_per_ang": 0.12, "free_energy_at_25_C_kJ_per_mol": {"ωB97M-V": 24.4, "PBE0-D3(BJ)": 29.0, "r²SCAN-D4": 22.2, "LC-ωPBE-D3(BJ)": 29.8, "CCSD(T)": 27.5, "ωB97M-V in C-PCM": 27.1}, "energy_without_thermal_terms_by_ωB97M-V_kJ_per_mol": -15.8, "note": "By ωB97M-V, with the thermal terms, it lies under a neighbouring minimum, and so is no barrier from that side.", "centre": "Si2", "centre's_charge": 2.06, "centre's_neighbours": [{"atoms": "Si2–N5", "group": "N(Si)(Si), which leaves", "length_ang": 1.676, "bond_order": 0.83, "charge": -1.35, "hydrogen_bonds_accepted": 0}, {"atoms": "Si2–F1", "group": "F", "length_ang": 1.592, "bond_order": 0.65, "charge": -0.57, "hydrogen_bonds_accepted": 0, "angle_from_the_leaving_atom": 116}, {"atoms": "Si2–F3", "group": "F", "length_ang": 1.598, "bond_order": 0.64, "charge": -0.57, "hydrogen_bonds_accepted": 0, "angle_from_the_leaving_atom": 111}, {"atoms": "Si2–F4", "group": "F", "length_ang": 1.589, "bond_order": 0.66, "charge": -0.56, "hydrogen_bonds_accepted": 0, "angle_from_the_leaving_atom": 114}, {"atoms": "Si2–F8", "group": "F", "length_ang": 3.276, "bond_order": 0, "charge": -0.68, "hydrogen_bonds_accepted": 1, "angle_from_the_leaving_atom": 77}]}, {"point": "intermediate 1", "what": "an adduct", "molecules": "Si₃H₆NF₄⁻ + HF", "free_energy_at_25_C_kJ_per_mol": {"ωB97M-V": -36.1, "PBE0-D3(BJ)": -25.4, "r²SCAN-D4": -34.0, "LC-ωPBE-D3(BJ)": -24.8, "CCSD(T)": -35.7, "ωB97M-V in C-PCM": -34.1}, "energy_without_thermal_terms_by_ωB97M-V_kJ_per_mol": -88.0, "centre": "Si2", "centre's_charge": 2.0, "centre's_neighbours": [{"atoms": "Si2–N5", "group": "N(Si)(Si), which leaves", "length_ang": 1.731, "bond_order": 0.74, "charge": -1.34, "hydrogen_bonds_accepted": 0}, {"atoms": "Si2–F1", "group": "F", "length_ang": 1.635, "bond_order": 0.6, "charge": -0.6, "hydrogen_bonds_accepted": 0, "angle_from_the_leaving_atom": 123}, {"atoms": "Si2–F3", "group": "F", "length_ang": 1.759, "bond_order": 0.44, "charge": -0.57, "hydrogen_bonds_accepted": 1, "angle_from_the_leaving_atom": 91}, {"atoms": "Si2–F4", "group": "F", "length_ang": 1.689, "bond_order": 0.51, "charge": -0.62, "hydrogen_bonds_accepted": 0, "angle_from_the_leaving_atom": 93}, {"atoms": "Si2–F8", "group": "F", "length_ang": 1.633, "bond_order": 0.6, "charge": -0.6, "hydrogen_bonds_accepted": 0, "angle_from_the_leaving_atom": 122}]}, {"point": "saddle 1", "what": "Between the two ends of its descents, Si2–F9 forms and H16 moves from F9 to N5.", "unstable_mode_per_cm": "418i", "that_mode_mostly_changes": ["F9–H16", "N5–H16"], "free_energy_at_25_C_kJ_per_mol": {"ωB97M-V": 16.2, "PBE0-D3(BJ)": 26.1, "r²SCAN-D4": 9.7, "LC-ωPBE-D3(BJ)": 24.2, "CCSD(T)": 24.5, "ωB97M-V in C-PCM": 20.5}, "energy_without_thermal_terms_by_ωB97M-V_kJ_per_mol": -34.2, "centre": "Si2", "centre's_charge": 2.01, "centre's_neighbours": [{"atoms": "Si2–N5", "group": "NH(Si)(Si), which leaves", "length_ang": 1.875, "bond_order": 0.52, "charge": -1.19, "hydrogen_bonds_accepted": 0}, {"atoms": "Si2–F1", "group": "F", "length_ang": 1.672, "bond_order": 0.53, "charge": -0.61, "hydrogen_bonds_accepted": 0, "angle_from_the_leaving_atom": 88}, {"atoms": "Si2–F3", "group": "F", "length_ang": 1.628, "bond_order": 0.59, "charge": -0.6, "hydrogen_bonds_accepted": 0, "angle_from_the_leaving_atom": 105}, {"atoms": "Si2–F4", "group": "F", "length_ang": 1.672, "bond_order": 0.53, "charge": -0.61, "hydrogen_bonds_accepted": 0, "angle_from_the_leaving_atom": 88}, {"atoms": "Si2–F8", "group": "F", "length_ang": 1.646, "bond_order": 0.59, "charge": -0.6, "hydrogen_bonds_accepted": 0, "angle_from_the_leaving_atom": 150}, {"atoms": "Si2–F9", "group": "F", "length_ang": 2.518, "bond_order": 0.12, "charge": -0.7, "hydrogen_bonds_accepted": 1, "angle_from_the_leaving_atom": 64}], "other_changing_bonds": [{"atoms": "N5–H16", "length_ang": 1.182, "bond_order": 0.53}, {"atoms": "F9–H16", "length_ang": 1.281, "bond_order": 0.28}]}, {"point": "intermediate 2", "what": "an adduct", "molecules": "Si₃H₇NF₅⁻", "free_energy_at_25_C_kJ_per_mol": {"ωB97M-V": -84.7, "PBE0-D3(BJ)": -65.4, "r²SCAN-D4": -82.8, "LC-ωPBE-D3(BJ)": -72.8, "CCSD(T)": -77.4, "ωB97M-V in C-PCM": -77.7}, "energy_without_thermal_terms_by_ωB97M-V_kJ_per_mol": -149.2, "centre": "Si2", "centre's_charge": 1.99, "centre's_neighbours": [{"atoms": "Si2–N5", "group": "NH(Si)(Si), which leaves", "length_ang": 2.038, "bond_order": 0.38, "charge": -1.1, "hydrogen_bonds_accepted": 0}, {"atoms": "Si2–F1", "group": "F", "length_ang": 1.699, "bond_order": 0.49, "charge": -0.63, "hydrogen_bonds_accepted": 0, "angle_from_the_leaving_atom": 87}, {"atoms": "Si2–F3", "group": "F", "length_ang": 1.677, "bond_order": 0.54, "charge": -0.64, "hydrogen_bonds_accepted": 0, "angle_from_the_leaving_atom": 180}, {"atoms": "Si2–F4", "group": "F", "length_ang": 1.691, "bond_order": 0.51, "charge": -0.65, "hydrogen_bonds_accepted": 0, "angle_from_the_leaving_atom": 87}, {"atoms": "Si2–F8", "group": "F", "length_ang": 1.691, "bond_order": 0.51, "charge": -0.65, "hydrogen_bonds_accepted": 0, "angle_from_the_leaving_atom": 87}, {"atoms": "Si2–F9", "group": "F", "length_ang": 1.699, "bond_order": 0.49, "charge": -0.63, "hydrogen_bonds_accepted": 0, "angle_from_the_leaving_atom": 87}]}, {"point": "saddle 2", "what": "Between the two ends of its descents, Si2–N5 breaks.", "unstable_mode_per_cm": "54i", "that_mode_mostly_changes": ["Si2–N5"], "free_energy_at_25_C_kJ_per_mol": {"ωB97M-V": -72.8, "PBE0-D3(BJ)": -57.6, "r²SCAN-D4": -74.4, "LC-ωPBE-D3(BJ)": -58.4, "CCSD(T)": -72.4, "ωB97M-V in C-PCM": -69.1}, "energy_without_thermal_terms_by_ωB97M-V_kJ_per_mol": -123.7, "centre": "Si2", "centre's_charge": 2.08, "centre's_neighbours": [{"atoms": "Si2–N5", "group": "NH(Si)(Si), which leaves", "length_ang": 3.257, "bond_order": 0, "charge": -1.19, "hydrogen_bonds_accepted": 0}, {"atoms": "Si2–F1", "group": "F", "length_ang": 1.674, "bond_order": 0.55, "charge": -0.64, "hydrogen_bonds_accepted": 0, "angle_from_the_leaving_atom": 90}, {"atoms": "Si2–F3", "group": "F", "length_ang": 1.645, "bond_order": 0.58, "charge": -0.6, "hydrogen_bonds_accepted": 0, "angle_from_the_leaving_atom": 70}, {"atoms": "Si2–F4", "group": "F", "length_ang": 1.644, "bond_order": 0.58, "charge": -0.6, "hydrogen_bonds_accepted": 0, "angle_from_the_leaving_atom": 72}, {"atoms": "Si2–F8", "group": "F", "length_ang": 1.675, "bond_order": 0.55, "charge": -0.64, "hydrogen_bonds_accepted": 0, "angle_from_the_leaving_atom": 81}, {"atoms": "Si2–F9", "group": "F", "length_ang": 1.626, "bond_order": 0.6, "charge": -0.6, "hydrogen_bonds_accepted": 0, "angle_from_the_leaving_atom": 176}], "other_imaginary_modes_counted_as_real_per_cm": ["44i"]}, {"point": "the products' complex", "molecules": "SiF₅⁻ + Si₂H₇N", "free_energy_at_25_C_kJ_per_mol": {"ωB97M-V": -84.2, "PBE0-D3(BJ)": -72.2, "r²SCAN-D4": -86.9, "LC-ωPBE-D3(BJ)": -70.3, "CCSD(T)": -87.6, "ωB97M-V in C-PCM": -81.5}, "energy_without_thermal_terms_by_ωB97M-V_kJ_per_mol": -131.5, "centre": "Si2", "centre's_charge": 2.1, "centre's_neighbours": [{"atoms": "Si2–N5", "group": "NH(Si)(Si), which leaves", "length_ang": 3.767, "bond_order": 0, "charge": -1.19, "hydrogen_bonds_accepted": 0}, {"atoms": "Si2–F1", "group": "F", "length_ang": 1.63, "bond_order": 0.6, "charge": -0.6, "hydrogen_bonds_accepted": 0}, {"atoms": "Si2–F3", "group": "F", "length_ang": 1.632, "bond_order": 0.6, "charge": -0.6, "hydrogen_bonds_accepted": 0}, {"atoms": "Si2–F4", "group": "F", "length_ang": 1.675, "bond_order": 0.55, "charge": -0.64, "hydrogen_bonds_accepted": 0}, {"atoms": "Si2–F8", "group": "F", "length_ang": 1.688, "bond_order": 0.52, "charge": -0.63, "hydrogen_bonds_accepted": 1}, {"atoms": "Si2–F9", "group": "F", "length_ang": 1.63, "bond_order": 0.6, "charge": -0.6, "hydrogen_bonds_accepted": 0}], "imaginary_modes_counted_as_real_per_cm": ["36i"]}], "barrier": {"at_25_C_kJ_per_mol": {"ωB97M-V": 52.3, "PBE0-D3(BJ)": 51.5, "r²SCAN-D4": 43.6, "LC-ωPBE-D3(BJ)": 49.0, "CCSD(T)": 60.1, "ωB97M-V in C-PCM": 54.6}, "range_over_the_methods_kJ_per_mol": 16.5, "that_range_as_percent_of_ωB97M-V's_barrier": 32, "by_ωB97M-V_it_runs": "from intermediate 1 to saddle 1", "its_parts_by_ωB97M-V_kJ_per_mol": {"energy_in_a_vacuum": 98.7, "the_continuum": -44.8, "zero_point_energy": -6.2, "thermal_enthalpy": -2.7, "minus_T_times_entropy": 7.4}, "the_same_rise_by_the_structures'_B3LYP-D4_kJ_per_mol": 53.5}, "rates": [{"celsius": 25, "barrier_by_ωB97M-V_kJ_per_mol": 52.3, "log10_of_the_rate_per_second_with_1_mol_per_L_of_etchant": {"ωB97M-V": 3.6, "PBE0-D3(BJ)": 3.8, "r²SCAN-D4": 5.2, "LC-ωPBE-D3(BJ)": 4.2, "CCSD(T)": 2.3, "ωB97M-V in C-PCM": 3.2}}, {"celsius": 80, "barrier_by_ωB97M-V_kJ_per_mol": 53.3, "log10_of_the_rate_per_second_with_1_mol_per_L_of_etchant": {"ωB97M-V": 5.0, "PBE0-D3(BJ)": 5.1, "r²SCAN-D4": 6.3, "LC-ωPBE-D3(BJ)": 5.5, "CCSD(T)": 3.8, "ωB97M-V in C-PCM": 4.6}}], "net_reaction": {"about": "That bond's reaction with the neutral reagent, between separate molecules in the continuum with no explicit water, each at 1 mol/L but for water, which is pure. Against eight measured equilibria, ωB97M-V's net reactions are 28 kJ/mol (109%) too favourable for the four in which HF replaces a borate's OH, and 6 (47%) off on average for the rest. Against the NBS tables (Wagman et al., J. Phys. Chem. Ref. Data 11, Suppl. 2, 1982), ωB97M-V in SMD hydrates a lone HF 14 kJ/mol (43%) too weakly, and a water 4 kJ/mol (16%) too strongly, which by itself makes the side with HF too high.", "smiles": "F + F[Si](F)(F)N([SiH3])[SiH3] >> F[Si](F)(F)F + [SiH3]N[SiH3]", "free_energy_at_25_C_kJ_per_mol": {"ωB97M-V": -50.0, "PBE0-D3(BJ)": -47.3, "r²SCAN-D4": -57.0, "LC-ωPBE-D3(BJ)": -43.2, "CCSD(T)": -53.4, "ωB97M-V in C-PCM": -51.4}, "energy_without_thermal_terms_by_ωB97M-V_kJ_per_mol": -40.1}, "starts_in_the_search": 12981, "series": ["Si–N(SiH₃)₂, with NH₂ or F on the centre, in which what changes is the number of F groups on the centre", "SiF₃ bound to N, in which what changes is the group that leaves", "SiF₃ bound to SiH₃ through a bridge, in which what changes is the bridge", "SiF₃–N(SiH₃)₂ with each etchant"], "structures_ang": {"the separate cluster": ["F -1.927 -1.935 0.408", "Si -1.650 -0.385 0.175", "F -2.467 0.034 -1.125", "F -2.358 0.335 1.406", "N -0.030 0.000 -0.006", "Si 1.137 -0.373 1.275", "Si 0.601 0.782 -1.466", "H 1.771 0.876 1.752", "H 2.174 -1.291 0.753", "H 0.373 -1.018 2.368", "H 2.046 0.982 -1.212", "H 0.401 -0.089 -2.646", "H -0.073 2.082 -1.682"], "the reactants' complex": ["F -1.135 1.632 0.905", "Si -0.627 0.475 -0.060", "F -0.482 1.152 -1.492", "F -1.776 -0.620 -0.156", "N 0.791 -0.250 0.474", "Si 0.917 -1.995 0.749", "Si 2.246 0.712 0.776", "F -3.621 1.806 -1.176", "F -3.552 0.418 -2.988", "H 2.316 -2.229 1.173", "H 0.627 -2.736 -0.499", "H -0.020 -2.423 1.812", "H 3.344 0.253 -0.104", "H 2.655 0.573 2.191", "H 1.897 2.120 0.473", "H -3.579 1.112 -2.077"], "held point 1": ["F 0.120 0.976 -2.171", "Si -0.854 0.765 -0.930", "F -1.663 2.141 -0.855", "F -1.910 -0.340 -1.365", "N -0.108 0.440 0.534", "Si 0.008 -1.161 1.289", "Si 0.610 1.754 1.483", "F 0.769 -2.019 -1.522", "F 0.080 -2.104 -3.698", "H -0.256 -0.924 2.733", "H -1.024 -2.060 0.742", "H 1.369 -1.721 1.168", "H -0.339 2.233 2.514", "H 1.824 1.218 2.139", "H 0.954 2.857 0.557", "H 0.418 -2.055 -2.620"], "intermediate 1": ["F -0.053 -0.606 2.433", "Si -0.529 0.355 1.199", "F 1.105 1.008 1.188", "F -2.103 -0.244 1.325", "N -0.374 -0.113 -0.461", "Si -1.758 -0.829 -1.267", "Si 1.140 0.122 -1.313", "F -1.042 1.840 1.643", "F 3.050 0.442 2.626", "H -2.138 -2.144 -0.697", "H -1.379 -1.053 -2.684", "H -2.941 0.065 -1.263", "H 2.270 -0.586 -0.666", "H 1.491 1.554 -1.475", "H 0.979 -0.451 -2.671", "H 2.283 0.641 2.083"], "saddle 1": ["F 1.242 -1.573 1.097", "Si -0.383 -1.370 0.762", "F -0.801 -0.819 2.236", "F -1.908 -1.252 0.087", "N 0.087 0.156 -0.220", "Si 1.649 0.925 0.225", "Si -1.275 1.220 -0.715", "F -0.582 -3.001 0.861", "F 0.341 -1.772 -1.616", "H 1.666 2.260 -0.415", "H 2.770 0.127 -0.309", "H 1.738 1.098 1.689", "H -2.159 1.492 0.436", "H -0.677 2.496 -1.168", "H -2.003 0.609 -1.843", "H 0.295 -0.598 -1.106"], "intermediate 2": ["F 0.076 -0.525 2.082", "Si -1.260 -0.135 1.107", "F -2.304 -0.084 2.418", "F -1.537 -1.780 0.830", "N 0.012 -0.190 -0.484", "Si 1.513 -1.143 -0.164", "Si 0.321 1.438 -1.203", "F -2.479 0.255 0.001", "F -0.867 1.511 1.255", "H 2.419 -0.326 0.664", "H 1.188 -2.447 0.436", "H 2.147 -1.364 -1.488", "H 1.265 2.163 -0.334", "H -0.942 2.159 -1.426", "H 0.975 1.188 -2.512", "H -0.526 -0.720 -1.184"], "saddle 2": ["F -2.440 0.803 -0.370", "Si -1.765 -0.356 -1.372", "F -1.856 -1.423 -0.124", "F -0.797 0.817 -1.998", "N 0.971 -0.247 0.392", "Si 0.367 -0.569 1.985", "Si 1.757 1.187 -0.182", "F -0.859 -1.487 -2.212", "F -3.085 -0.515 -2.308", "H 0.062 -2.012 2.102", "H 1.375 -0.207 3.021", "H -0.845 0.236 2.280", "H 0.874 2.365 0.008", "H 2.101 1.014 -1.611", "H 3.013 1.472 0.568", "H 1.127 -1.078 -0.180"], "the products' complex": ["F 3.411 0.618 -2.195", "Si 2.250 -0.185 -1.381", "F 0.860 -0.604 -2.126", "F 2.936 -1.648 -1.822", "N -0.960 0.458 0.483", "Si -0.820 0.671 2.189", "Si -2.028 -0.557 -0.418", "F 1.549 1.287 -0.943", "F 2.471 -0.543 0.194", "H -0.523 2.090 2.512", "H -2.109 0.274 2.810", "H 0.259 -0.153 2.801", "H -1.507 -1.931 -0.652", "H -3.293 -0.686 0.350", "H -2.308 0.050 -1.743", "H -0.187 0.859 -0.058"]}, "run_times": ["search by a learned potential (OrbMol-v2) plus a model of solvation, 2 runs (13 to 16 atoms): 105 to 713 s each on 16 vCPUs (AMD EPYC, Intel Xeon).", "convergence of saddles, with the descents to their ends, by B3LYP-D4 in C-PCM water, in PySCF, 3 runs (16 atoms): 195 to 473 s each on 8 vCPUs (AMD EPYC, Intel Xeon).", "relaxation of the lowest candidates by B3LYP-D4 in C-PCM water, in PySCF, 4 runs (16 atoms): 94 to 539 s each on 8 vCPUs (AMD EPYC, Intel Xeon).", "vibrations by B3LYP-D4 in C-PCM water, in PySCF, 8 runs (13 to 16 atoms): 134 to 474 s each on 16 vCPUs (AMD EPYC, Intel Xeon).", "relaxation of the lowest candidates by B3LYP-D4 in C-PCM water, in PySCF, 6 runs (2 to 13 atoms): 12 to 225 s each on 4 vCPUs (AMD EPYC, Intel Xeon).", "search by a learned potential (OrbMol-v2) plus a model of solvation, 4 runs (2 to 10 atoms): 11 to 133 s each on 4 vCPUs (AMD EPYC, Intel Xeon).", "vibrations by B3LYP-D4 in C-PCM water, in PySCF, 4 runs (2 to 10 atoms): 6 to 86 s each on 4 vCPUs (AMD EPYC).", "def2-TZVPD single points in PySCF, in four functionals in SMD water, and in ωB97M-V also in C-PCM and a vacuum, 12 runs (2 to 16 atoms): 11 to 590 s each on 4 vCPUs (AMD EPYC, Intel Xeon)."]}